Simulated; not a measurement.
{"formula": "MgZrTi", "space_group": "P4/nmm", "property": "plasma frequency and Fermi velocity", "method": {"name": "r²SCAN", "program": "The DFT code and BoltzTraP2 26.3.1", "known_error": "In our tests on 28 metals, its plasma frequencies missed the measured ones by 13% in the median and were mostly too high, most of all in the magnets Fe and FeSn, at 1.7 and 2.6 times the measured."}, "notes": ["BoltzTraP2 interpolated the bands from 1024 irreducible k-points. The sums over the Fermi surface are at 300 K, without spin–orbit coupling. The plasma frequency is Drude's, unscreened. All electrons are taken to have one mean free path λ, which isn't calculated. Correlations that make electrons heavier are left out."], "values": {"plasma_frequency_eV": 3.15, "rms_fermi_velocity_1e5_m_per_s": 2.82, "resistivity_times_mean_free_path_1e-16_ohm_m2": 15.4, "lowest_plasma_frequency_eV": 1.73, "highest_plasma_frequency_eV": 3.65, "resistivity_times_mean_free_path_along_best_axis_1e-16_ohm_m2": 11.5, "resistivity_times_mean_free_path_along_worst_axis_1e-16_ohm_m2": 49.1}, "structure": {"origin_choice": 2, "cell": {"a": 3.023, "c": 13.718}, "sites": [["Mg", "2c", 0.25, 0.25, 0.0894], ["Zr", "2c", 0.25, 0.25, 0.7254], ["Ti", "2c", 0.25, 0.25, 0.4299]], "relaxed_in": "r²SCAN", "starting_structure": "a calculated one from the Alexandria database"}, "ground_state": {"method": "r²SCAN", "program": "dft", "energy_above_hull_meV_per_atom": 31, "magnetic_order": "none"}, "notes_on_the_results": {"notes": ["The plasma frequency is 3.65 eV in the ab plane and 1.73 along c, with a root mean square of 3.15. On their own k-mesh, these sums have 0.99 states per eV and atom at the Fermi level.", "The resistivity times λ is 11.5 × 10⁻¹⁶ Ω m² in the ab plane and 49.1 along c, with a harmonic mean of 15.4."]}, "run_times": {"this_property": ["r²SCAN single point with band energies, 2 runs (6 atoms, 324 k-points): 12 s (bands at 77 k-points) and 15 s (bands at 180 k-points) on 4 vCPUs (AMD EPYC).", "r²SCAN single point with band energies, 5 runs (6 atoms, 324 k-points): from 7 s (bands at 320 k-points) to 13 s (bands at 1,024 k-points) on 16 vCPUs (AMD EPYC), summing to 47 s.", "BoltzTraP2, band interpolation and Boltzmann transport, 4 runs (6 atoms, 5 bands): from 4 s (77 irreducible k-points) to 10 s (1,024 irreducible k-points) on 4 vCPUs (AMD EPYC), summing to 23 s.", "Together these used 16 vCPU-minutes."]}}